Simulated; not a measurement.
{"property": "adsorption energy", "adsorbate": "Ru(EtCp)(dmpd)", "adsorbate_name": "(2,4-dimethylpentadienyl)(ethylcyclopentadienyl)ruthenium", "adsorbate_formula": "C14H20Ru", "surface": "α-cristobalite SiO₂(101) with 4.9 single silanols per nm²", "series": ["Adsorption of compounds of Ru on α-cristobalite SiO₂(101) with 4.9 single silanols per nm², changing the ligands", "Adsorption of Ru(EtCp)(dmpd) on hydroxylated crystalline oxides, changing the oxide", "Adsorption of Ru(EtCp)(dmpd) on the metals, nitrides and oxides that meet in selective deposition, changing the surface"], "definition": "The energy of the slab with one adsorbate, less those of the relaxed clean slab and the free adsorbate, so that a negative one means binding. It has no zero-point, thermal or spin–orbit term.", "method": "Plane-wave PAW DFT, with a dipole correction and Gaussian smearing of 0.01 eV, extrapolated to none. r²SCAN+rVV10 relaxed the slabs at a cutoff of 570 eV with the Γ point. rev-vdW-DF2, RPBE-D3, HSE06-D3 and ωB97M-V are self-consistent single points on those structures, at 510 eV (570 for ωB97M-V). D3 is the dftd3 library's, with zero damping for RPBE and Becke–Johnson damping for HSE06. The free adsorbate is in a box, at Γ, relaxed from a conformer that the learned potential OrbMol chose. The DFT code's cutoffs are the middle of a smooth edge, and its single points have its search for lower electronic states. The slab's runs have no spin, and that with the adsorbate was tested for a magnetic state.", "slab": "The slab was cut from the bulk crystal, with two sheets of tetrahedra. Its lowest layers are held at the bulk's places, and their cut bonds are capped with H. Its top was annealed with the learned potential PET-MAD-S 1.6, and r²SCAN+rVV10 then chose among several forms. Its cell has 64 O, 32 Si and 16 H, and one adsorbate on one side, which is 0.61 per nm².", "search": "The learned potential PET-MAD with D3 and another learned potential proposed poses from 240 starts and 48 further moves. DFT took a few steps in 14 trials, and went on to relax 4. The search was for the whole molecule, and didn't look for its reactions, whose products may lie much lower. A further search with PET-MAD, from 80 more starts, let the molecule's ligands slip on its metal, and DFT's trials include its best whole poses. Starts were put in contact, so a barrier may lie between the gas and a structure here.", "known_errors": "Against 14 measured energies of small molecules on hydroxylated silica, r²SCAN+rVV10 failed our check. It missed them by 0.51 eV on average (95% of their mean), mostly binding too strongly, and changes between like cases by 0.30 eV (326%). The other methods' errors in the energies were 83% in rev-vdW-DF2, 78% in RPBE-D3, 101% in HSE06-D3 and 93% in ωB97M-V. All but one of those cases set a powder against the best site of a small patch of glass, which has deep hollows and strained Si. They leave out additions across a Si–O bond, by a rule made after the first results. On quartz, the one crystal, r²SCAN+rVV10's error was 5%. None of those adsorbates had Ru. In 76 adsorptions of molecules on silicon and, less often, its oxide and nitride, mostly weak ones, the mean differences from our values corrected to CCSD(T) were 8% (0.05 eV) for r²SCAN+rVV10, 10% for rev-vdW-DF2, 12% for ωB97M-V, 15% for RPBE-D3 and 17% for HSE06-D3. In 70 random cases, two searches that were at least as thorough as this one differed by over 0.05 eV in five (by up to 1.2 eV, or about 50%), and in a sixth only one of them found a minimum with the molecule whole. So a lower structure is missed in a few per cent or more. In 25 cases, 1.3 to 2 times the area moved the energy by 0.02 eV on average (1%), and 0.19 at most. In 27 cases on nine crystalline faces, a slab half as thick again moved it by 0.01 eV on average (1%) and 0.08 at most, but on rutile TiO₂(110) the thickness moved it by up to 0.3 eV (12%).", "adsorption_energy_eV": {"r²SCAN+rVV10": -1.06, "rev-vdW-DF2": -0.93, "RPBE-D3": -0.98, "HSE06-D3": -1.14, "ωB97M-V": -1.1}, "agreement": "The 5 functionals agree on the sign. They span 0.21 eV, or 20% of r²SCAN+rVV10's value.", "log10_of_the_desorption_rate_per_s": {"about": "Only an estimate, which takes the binding energy for the barrier. Its prefactor of 1e16 per second is assumed, and could be off by two or three powers of ten. Each 0.1 eV of error in the energy is about another, and r²SCAN+rVV10 mostly binds too strongly, so the true rate is probably higher, and may lie outside the range. A reaction may come first.", "150 °C": {"r²SCAN+rVV10": 3, "range_over_the_functionals": [2, 5]}, "300 °C": {"r²SCAN+rVV10": 7, "range_over_the_functionals": [6, 8]}}, "in_r²SCAN+rVV10": {"geometry": {"about": "A bond here is a distance within 0.4 Å of the sum of two covalent radii, or 0.3 Å with H.", "binding": "No atom of it is within bonding distance of the surface, and it has no ordinary hydrogen bond.", "pair_that_comes_nearest_to_a_bond_ang": {"adsorbate Ru to surface H": 2.5}, "height_of_its_lowest_C_over_the_outermost_O_ang": 1.02, "its_most_changed_bonds_free_and_adsorbed_ang": {"Ru–C": [[2.177, 2.234], [2.251, 2.212], [2.242, 2.27], [2.208, 2.18]], "C–C": [[1.422, 1.433], [1.436, 1.425], [1.426, 1.436], [1.523, 1.532]]}, "largest_move_in_the_slab_but_for_H_ang": {"O": 0.35}, "shortest_distance_to_its_periodic_images_ang": 4.63}, "parts_of_the_energy_eV": {"straining_the_slab": 0.19, "straining_the_adsorbate": 0.06, "between_its_periodic_images_without_the_slab": -0.01, "joining_the_two_in_those_shapes": -1.3}, "rVV10's_term_within_the_whole_eV": -0.52, "bader_charges_e": {"net_on_the_adsorbate's_atoms": 0.08}, "dipole_of_the_free_adsorbate_debye": 1.55, "shift_of_the_vacuum_level_on_adsorption_eV": -0.7, "other_relaxed_structures": [{"binding": "Its Ru is near enough to the surface's H for a long or partial bond.", "closest_bonds": ["adsorbate Ru (which had bonds to 10 C) to surface H (which had bonds to 1 O), 2.42 Å"], "energy_from_the_same_zero_eV": -1.03}], "structure": {"about": "In Å, from the slab's nearest atom, with z along the outward normal.", "cell_ang": [[12.857, 0.0, 0.0], [-2.052, 12.692, 0.0], [0.0, 0.0, 32.0]], "adsorbate": ["Ru 1.88 -3.43 2.04", "C 0.61 -2.10 3.31", "C -0.25 -2.71 2.35", "C -1.48 -3.52 2.61", "C -2.75 -2.67 2.49", "C 0.22 -2.34 1.06", "C 1.36 -1.48 1.21", "C 1.60 -1.34 2.62", "H 0.52 -2.19 4.38", "H -1.54 -4.34 1.90", "H -1.42 -3.96 3.61", "H -2.84 -2.25 1.48", "H -2.74 -1.83 3.19", "H -3.64 -3.27 2.68", "H -0.21 -2.68 0.13", "H 1.91 -0.99 0.41", "H 2.38 -0.74 3.06", "C 4.04 -3.62 2.10", "C 3.46 -4.24 3.25", "C 3.80 -3.75 4.64", "C 2.46 -5.24 3.12", "C 1.77 -5.59 1.92", "C 0.52 -6.42 2.04", "C 2.17 -5.07 0.65", "H 4.63 -2.73 2.30", "H 4.45 -4.22 1.30", "H 4.05 -2.69 4.62", "H 4.68 -4.29 5.01", "H 2.98 -3.91 5.34", "H 2.01 -5.59 4.04", "H 0.05 -6.32 3.02", "H 0.76 -7.47 1.87", "H -0.20 -6.12 1.27", "H 3.20 -5.18 0.32", "H 1.45 -5.21 -0.15"], "nearest_atoms_of_the_slab": ["H 0.00 0.00 0.00", "H 3.21 -2.91 0.00", "H 3.90 -0.15 -0.28", "O -0.52 -3.98 -1.77", "O 3.47 0.70 -0.37", "H -1.96 -6.64 -0.39", "O -2.08 -5.68 -0.41", "O 3.69 -2.58 -0.80", "O 0.59 -1.60 -2.22", "O 1.57 -8.82 -0.40", "H 6.46 -2.88 -0.12", "O -0.15 0.54 -0.78", "O 3.20 -7.12 -1.75", "O 4.32 -4.75 -2.26", "O 1.97 -3.76 -2.56", "Si 0.50 -3.14 -2.71", "O 0.61 -7.24 -2.20", "Si 3.50 -3.35 -2.22", "H -0.72 -9.00 -0.45", "O -5.63 -2.33 -0.29", "H 1.93 -9.71 -0.27", "Si 4.22 -6.30 -2.70", "Si 1.93 -8.11 -1.82", "Si -0.24 -0.21 -2.22", "Si -1.80 -4.96 -1.84", "Si 3.66 1.42 -1.81", "O -1.75 -0.61 -2.62", "O -1.62 -8.97 -0.79"]}}, "orbital_levels_from_the_vacuum_eV": {"about": "A thin slab's edges differ from a thick crystal's, and may be those of either face. An empty level within 1.2 eV of the vacuum is left out.", "r²SCAN+rVV10": {"clean_slab_over_the_whole_zone": {"highest_filled": -8.31, "lowest_empty": -1.59}, "free_adsorbate": {"highest_filled": -4.58}, "with_the_adsorbate_on_the_mesh": {"highest_filled": -4.84, "shares_of_those_on_the_adsorbate": [0.99]}}, "HSE06": {"clean_slab_over_the_whole_zone": {"highest_filled": -9.17, "lowest_empty": -1.4}, "free_adsorbate": {"highest_filled": -5.25}, "with_the_adsorbate_on_the_mesh": {"highest_filled": -5.5, "shares_of_those_on_the_adsorbate": [0.94]}}}, "runs_below": "They are those on the slab with its adsorbate, and any that ran out of memory. The references' had like inputs, and are left out with their warnings. The first steps were stopped after six on purpose, which the DFT code can call a failure.", "run_times": ["run in the DFT code that needed more memory, 3 runs: 68 to 215 s each on 8 vCPUs (AMD EPYC).", "relaxations with a learned potential, and not DFT (147 atoms): 73 s on one shared H100.", "search for poses with the learned potential PET-MAD-S 1.6.0 and D3, 2 runs (147 atoms): 1,734 to 1,841 s each on 16 vCPUs (AMD EPYC).", "r²SCAN+rVV10 first steps from several poses in the DFT code, 4 runs (147 atoms): 251 to 800 s each on 8 vCPUs (AMD EPYC).", "r²SCAN+rVV10 relaxation, 5 runs (147 atoms): 186 to 294 s each on 8 vCPUs (AMD EPYC, Intel Xeon).", "r²SCAN+rVV10 single point, 2 runs (147 atoms): 208 to 215 s each on 16 vCPUs (AMD EPYC).", "rev-vdW-DF2 and RPBE single points (147 atoms): 68 s on 8 vCPUs (AMD EPYC).", "HSE06 single point (147 atoms): 14 s on one H200.", "ωB97M-V single point (147 atoms): 31 s on one H200."]}